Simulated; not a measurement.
{"formula": "CaPt3O6", "space_group": "Cmmm", "property": "band gap", "method": {"name": "HSE06, without phonons or spin–orbit coupling, but for the values that name the coupling", "program": "dft", "known_error": "We have no test on such crystals, and in our tests on nine compounds of Pd, Pt or Ir without moments, none an oxide, fluoride or chloride, HSE06 missed the measured gap by 0.3 eV on average, either way."}, "notes": ["The change that spin–orbit coupling makes to the gap is from HSE06 made self-consistent with it.", "Coordinates of k are in the reciprocal axes of the conventional cell."], "values": {"band_gap_eV": 1.11, "gap_type": "direct", "valence_top_at": "zone-boundary point k = (0, 1, 0.5)", "conduction_bottom_at": "zone-boundary point k = (0, 1, 0.5)", "least_direct_gap_eV": 1.11, "band_gap_with_spin_orbit_eV": 1.03, "least_direct_gap_with_spin_orbit_eV": 1.03}, "structure": {"cell": {"a": 7.228, "b": 10.181, "c": 3.228}, "sites": [["Ca", "2a", 0, 0, 0], ["Pt", "2b", 0.5, 0, 0], ["Pt", "4f", 0.25, 0.25, 0.5], ["O", "4j", 0, 0.1625, 0.5], ["O", "8p", 0.2059, 0.3699, 0]], "relaxed_in": "r²SCAN", "starting_structure": "a calculated one, made by putting other elements into a structure from the Materials Project or the Crystallography Open Database and relaxing it with the learned potential PET-OMat"}, "ground_state": {"method": "r²SCAN", "program": "dft", "energy_above_hull_meV_per_atom": 0, "band_gap_eV": 0.31, "band_gap_with_spin_orbit_eV": 0.27, "magnetic_order": "none"}, "notes_on_the_results": {"notes": ["The coupling changes the ground state's gap, and its direct gaps on average, by so little that the bands are taken not to be inverted by it."]}, "run_times": {"this_property": ["HSE06 single point with band energies (10 atoms, 150 k-points, bands at 4 k-points): 15 s on 16 vCPUs (AMD EPYC).", "HSE06+SOC single point with band energies (10 atoms, 150 k-points, bands at 1 k-point): 5.9 min on 16 vCPUs (Intel Xeon).", "Together these used 99 vCPU-minutes."]}}